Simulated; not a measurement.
{"formula": "C6H10Cl6N4Sn", "space_group": "P2_1/c", "property": "relaxed structure and formation energy", "method": {"name": "r²SCAN+rVV10", "program": "dft", "known_error": "On molecular and organic crystals with hydrogen in our tests, none with a Hubbard U, it put 14 formation energies 0.1 eV per atom below their measured enthalpies, and made volumes 5% too small, on average. Its competing phases and elements may have used any of our builds. Put on one zero, their energies agreed within 0.13 meV per atom in nine of ten, but about one magnetic run in fifty ended in another state."}, "notes": ["The values with spin–orbit coupling rest on a further run, with no atom moved. All the others leave it out.", "The hull is built from a list of measured and predicted phases of these elements, in the same method. Most of those were relaxed by a learned potential and then loosely by DFT, which in a few left the potential's cell as it was.", "The formation energy leaves out zero-point energy, which matters with so much hydrogen, and in our tests those of compounds rich in N–H bonds lay 0.06 to 0.19 eV per atom below their measured enthalpies.", "The cohesive energy is relative to free atoms, and not to free molecules.", "An organic compound can lie far above the hull and still keep, since its bonds change only over high barriers.", "The groups are judged by their atoms' distances, and leave out bonds to metals.", "A label such as C1 counts that element's sites, in the structure's order.", "Our list of phases has no other structure of this formula, so none was compared.", "In a crystal of molecules, the gap in r²SCAN+rVV10 was typically 35 to 45% narrower than by G₀W₀ in our tests."], "structure": {"cell": {"a": 7.445, "b": 8.025, "c": 12.134, "beta": 98}, "sites": [["Sn", "2a", 0, 0, 0], ["C", "4e", 0.3768, 0.1611, 0.352], ["C", "4e", 0.4152, 0.6119, 0.8645], ["C", "4e", 0.4178, 0.04, 0.6258], ["N", "4e", 0.2914, 0.0158, 0.3514], ["N", "4e", 0.4463, 0.6291, 0.1342], ["H", "4e", 0.1544, 0.0034, 0.3362], ["H", "4e", 0.2838, 0.0933, 0.6118], ["H", "4e", 0.3137, 0.2175, 0.844], ["H", "4e", 0.3479, 0.718, 0.1238], ["H", "4e", 0.3739, 0.7404, 0.867], ["Cl", "4e", 0.0262, 0.699, 0.0213], ["Cl", "4e", 0.0973, 0.526, 0.3137], ["Cl", "4e", 0.3181, 0.0268, 0.0807]], "relaxed_in": "r²SCAN+rVV10", "before_relaxation": {"source": "a measured one from the Crystallography Open Database", "space_group": "P2_1/c", "cell": {"a": 7.465, "b": 8.067, "c": 12.411, "beta": 98.16}, "sites": [["Sn", "2a", 0, 0, 0], ["C", "4e", 0.3849, 0.1629, 0.3555], ["C", "4e", 0.4114, 0.606, 0.8594], ["C", "4e", 0.4249, 0.0416, 0.6276], ["N", "4e", 0.2935, 0.0237, 0.3489], ["N", "4e", 0.4445, 0.6256, 0.1303], ["H", "4e", 0.1761, 0.0154, 0.3393], ["H", "4e", 0.315, 0.1004, 0.6182], ["H", "4e", 0.3357, 0.2297, 0.8508], ["H", "4e", 0.3561, 0.6969, 0.1235], ["H", "4e", 0.3817, 0.7193, 0.8576], ["Cl", "4e", 0.0227, 0.7026, 0.0175], ["Cl", "4e", 0.095, 0.52, 0.3197], ["Cl", "4e", 0.3137, 0.024, 0.0787]]}}, "values": {"formation_energy_eV_per_atom": -0.477, "energy_above_hull_meV_per_atom": 141, "cohesive_energy_eV_per_atom": 4.19, "band_gap_eV": 3.13, "gap_is_direct": true, "least_direct_gap_eV": 3.13, "density_g_per_cm3": 2.17, "volume_Å3_per_atom": 13.29, "magnetic_order": "none", "formation_energy_with_spin_orbit_eV_per_atom": -0.476, "band_gap_with_spin_orbit_eV": 3.13, "least_direct_gap_with_spin_orbit_eV": 3.13, "covalent_groups_of_non_metals_per_formula_unit": {"C3H5N2": 2}, "dimensions_of_bonding": 0, "is_polar": false, "nearest_neighbours_Å": {"N–H": 1.02, "C–H": 1.08, "H–Cl": 2.43, "Sn–Cl": 2.43}, "neighbours": {"Sn": "6 Cl (2 at 2.43, 2 at 2.44 and 2 at 2.48 Å) [SnCl₆ octahedron]", "C1": "1 H at 1.08 Å and 2 N at 1.33 Å (N–C–N 107°)", "C2 and C3": "1 H at 1.08 Å, 1 C at 1.36 Å and 1 N at 1.37 Å (C–C–N 106°)", "N1 and N2": "1 H at 1.02 Å and 2 C at 1.33 to 1.37 Å (C–N–C 110°)", "H1": "1 N at 1.02 Å, facing 1 Cl at 2.43 Å (N–H···Cl 141°)", "H2, H3 and H5": "1 C at 1.08 Å", "H4": "1 N at 1.02 Å, facing 1 Cl at 2.54 Å (N–H···Cl 139°)", "Cl1 and Cl3": "1 Sn at 2.43 to 2.44 Å", "Cl2": "1 H at 2.43 Å (bonded to another atom) and 1 Sn at 2.48 Å"}, "lowest_mixture_of_other_formulas": [{"formula": "(NH4)2SnCl6", "space_group": "Fm-3m", "share_of_atoms": 0.472, "formation_energy_eV_per_atom": -0.899, "structure_is_from": "the Materials Project"}, {"formula": "NH4Cl", "space_group": "P-43m", "share_of_atoms": 0.222, "formation_energy_eV_per_atom": -0.706, "structure_is_from": "the Materials Project"}, {"formula": "C", "share_of_atoms": 0.222}, {"formula": "N2", "space_group": "P4_2/mnm", "share_of_atoms": 0.056, "formation_energy_eV_per_atom": -0.047, "structure_is_from": "the Materials Project"}, {"formula": "SnCl2", "space_group": "Pnma", "share_of_atoms": 0.028, "formation_energy_eV_per_atom": -1.218, "structure_is_from": "the Materials Project"}], "energy_above_that_mixture_meV_per_atom": 141}, "measured": ["Measured at 223 K: a = 7.465 Å, b = 8.067 Å, c = 12.411 Å and β = 98.16° (Zhang et al., Acta Crystallographica E, 2005; COD 2205223). The relaxed volume is 3.0% smaller. In the measured cell, the relaxed fractional coordinates put every atom but H within 0.10 Å of its measured place, and every H within 0.25 Å. A measured place of H is often rough, above all where it was found with X-rays, which hardly see H and put it too near the atom that it is bonded to.", "Measured: volume 13.70 Å³/atom (223 K, diffraction)."], "notes_on_the_results": {"notes": ["DFT reaches this structure both by itself and after a learned potential has taken the relaxation's first steps. No distortion of lower symmetry was looked for, except any that an order of spins or orbitals brings, so the crystal may be unstable against one.", "The strongest bonds, judged by their lengths, form separate C₃H₅N₂ and SnCl₆ groups, and the shortest contact between those is H–Cl at 2.43 Å. Between atoms other than H it is Cl–Cl at 3.25 Å.", "The formation energy is relative to grey Sn, graphite, N₂ molecules, H₂ molecules and Cl₂ molecules.", "No moments survive from a start with parallel spins.", "The band gap is direct, at Γ."]}, "run_times": {"relaxation_and_ground_state": ["The learned potential PET-MAD, first guess at the structure, which DFT may not use (54 atoms): 28 s on 4 vCPUs (AMD EPYC).", "r²SCAN+rVV10 single point, 3 runs (54 atoms, 12 k-points): from 7 s to 23 s (spin-polarised) on 16 vCPUs, summing to 41 s.", "r²SCAN+rVV10 relaxation, 4 runs (54 atoms): from 11 s (12 k-points, 4 steps) to 40 s (12 k-points, 10 steps) on 16 vCPUs, summing to 90 s.", "r²SCAN+rVV10 single point with band energies, 2 runs (54 atoms, 12 k-points): 9 s (bands at 5 k-points) and 17 s (bands at 44 k-points) on 16 vCPUs (AMD EPYC).", "r²SCAN+rVV10+SOC single point with band energies (54 atoms, 12 k-points, bands at 11 k-points): 25 s on 16 vCPUs (AMD EPYC).", "Together these used 50 vCPU-minutes."]}}